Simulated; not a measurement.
{"material": "amorphous SiO₂/largely crystalline HfO₂ with an oxide layer of 75% Li and 25% Eu", "family": "dipole layers between amorphous silica and largely crystalline hafnia", "design": {"dopant": "Li", "codopant": "Eu", "share": 25}, "added_cations_1e14_per_cm2": {"Eu": 1.81, "Li": 5.44}, "method": "Learned potentials made this structure. NEP89 quenched the two films, and PET-MAD relaxed them, and then, with every mass set to 25 u, melted the middle of the stack at 5000 K, held it at 3200 K for 4.5 ps, cooled it to 1400 K in 9 ps and then to 100 K, and relaxed it. r²SCAN in VASP at 420 eV (PAW, Γ point, dipole correction) then relaxed it for up to 12 steps, towards 0.12 eV/Å. Atoms tagged 0 stayed where the potentials put them, and those tagged 2 moved as one body. A threshold shift is the vacuum step of a blank, which is the same stack with a layer of HfO₂, less this stack's. The learned potential is poor for open 4f shells, so it melted Y in place of Eu, and only the DFT relaxation tells the two apart. There Eu is trivalent, with its 4f electrons held in the core, so their levels are left out of the gap. Our DFT code has no PAW file of Eu, Gd or Yb with 4f in the core, so VASP calculated these cells. The undoped ones are our DFT code's.", "check_against_measurements": "This method missed its check: for six elements, differences between mean shifts were 0.32 V off, where 0.25 was allowed and predicting no change gives 0.44. That supports a large change's direction, and not its size. The other quantities are unchecked. No measured shift was compared for Eu. No measured shift was compared for Li.", "limits": "There is no silicon channel, gate metal or fixed charge, and the layer was put at the interface by hand. The potentials have no explicit long-range electrostatics. PET-MAD's energies favour large dipoles more than r²SCAN's do, so it probably exaggerates differences between layers. The slab's free faces can set its gap. The melt's height is fixed by an assumed volume for each oxide, which the added thickness mostly repeats.", "note": "This is one small glass. Its step scatters from glass to glass by 0.6 to 1.2 V, depending on the layer, so only the mean of many is a prediction. A state's shares are of its weight inside VASP's PAW spheres, and another division would give other shares.", "zero_of_the_shifts": "The blank only adds HfO₂ to HfO₂, which should shift nothing, yet its vacuum step lies 0.26 ± 0.05 V from that of the stack with no layer, for an unknown cause. So the zero of these shifts is unsure by about that much, and those from the blank were mostly more negative than the measured ones.", "threshold_shift_of_all_cells_V": {"mean": -0.708, "standard_error": 0.075, "cells": 128, "mean_from_the_stack_with_no_layer": -0.443}, "r2SCAN": {"vacuum_step_hafnia_less_silica_eV": 0.718, "slab_gap_eV": 3.542, "highest_filled_state_shares": {"O": 0.9, "Si": 0.0, "Hf": 0.09, "Li": 0.0, "Eu": 0.01}, "lowest_empty_state_shares": {"O": 0.56, "Si": 0.38, "Hf": 0.02, "Li": 0.03, "Eu": 0.01}, "threshold_shift_V": -2.393, "largest_force_left_eV_per_angstrom": 0.392, "dopants": {"Eu": {"effective_coordination_number": 5.57, "oxygen_bond_angstrom": 2.31, "share_of_its_oxygens_on_Si": 0.73, "share_of_its_oxygens_on_Hf": 0.64}, "Li": {"effective_coordination_number": 2.86, "oxygen_bond_angstrom": 1.963, "share_of_its_oxygens_on_Si": 0.75, "share_of_its_oxygens_on_Hf": 0.5}}, "Si_O_Si_bridges": 39, "oxygens_on_one_Si": 18, "O_O_bonds": 0}, "structure_from_the_learned_potentials": {"cell_angstrom": [10.5, 10.5, 28.0], "elements": "O O O Si O O O Si Si Si O O O O Si O O O O O O O O O O Si Si O O O Si Si O Si O O Si O O O Si Si Si O Si O O Si O O O O O O O O Si O Si O O Si Si O Si O Si Si O Si O O O Hf O O Hf O O Hf O O O Hf O O Hf Hf Hf O O Hf Hf O O O Hf Hf O O O O O O O Hf O Hf Hf Hf O O O O O O O Hf O O Hf O O Hf O Hf O O O Hf Hf O Hf O O O O O O O O Hf Hf O O Li O Eu Eu O Li O O Li O Li Li Li", "tags": "10011101101011011000001010011010111000100000101001110010001011000011011122122111111212222111221121222212211112121222111122112111111121211222212111111111111111", "positions_angstrom": [[5.861, 1.197, 14.031], [8.244, 7.063, 5.153], [1.873, 1.411, 6.972], [2.016, 2.937, 11.128], [8.672, 8.967, 14.352], [2.541, 6.633, 10.24], [1.326, 9.439, 7.241], [6.298, 4.902, 10.494], [9.744, 2.651, 9.614], [7.905, 9.722, 8.449], [7.329, 3.006, 15.273], [9.821, 8.393, 6.431], [7.224, 5.626, 9.364], [1.999, 3.851, 12.416], [4.308, 3.884, 6.362], [2.986, 3.813, 10.168], [10.276, 3.57, 13.729], [9.495, 9.501, 8.778], [7.973, 9.884, 5.238], [5.726, 4.216, 5.638], [7.394, 2.097, 5.506], [3.8, 10.243, 7.467], [8.307, 5.601, 14.159], [7.485, 3.846, 7.555], [5.762, 3.38, 10.004], [7.238, 3.66, 5.942], [0.405, 1.994, 6.722], [0.546, 2.734, 10.542], [8.7, 7.006, 12.078], [1.698, 5.361, 7.708], [5.849, 9.483, 10.939], [2.68, 9.256, 8.089], [4.88, 5.615, 10.537], [3.082, 10.487, 10.936], [8.531, 1.865, 10.262], [7.784, 0.582, 7.568], [1.443, 4.853, 6.178], [3.001, 4.612, 5.667], [0.699, 5.964, 13.283], [8.394, 4.509, 5.163], [8.338, 4.94, 8.413], [3.43, 1.327, 7.362], [1.965, 6.646, 8.648], [0.536, 7.417, 8.704], [6.042, 1.974, 15.408], [4.382, 4.26, 7.965], [9.382, 4.263, 9.438], [0.031, 8.687, 7.834], [7.431, 8.528, 7.41], [2.434, 9.81, 9.6], [4.699, 0.127, 10.846], [6.796, 9.659, 12.214], [0.649, 3.451, 6.085], [0.347, 5.81, 5.374], [6.882, 9.761, 9.668], [4.195, 2.248, 6.274], [9.213, 5.822, 5.69], [9.158, 5.789, 7.316], [7.535, 6.227, 12.863], [9.852, 1.128, 5.842], [7.028, 4.94, 11.926], [9.75, 10.174, 14.551], [8.248, 0.815, 6.014], [3.086, 7.684, 8.029], [8.273, 8.459, 5.995], [10.147, 2.132, 8.117], [4.013, 6.836, 11.122], [4.248, 3.38, 9.302], [3.798, 1.894, 8.834], [1.161, 4.428, 13.67], [3.65, 6.754, 12.686], [2.764, 1.279, 14.571], [9.174, 0.994, 20.571], [5.251, 9.83, 21.272], [4.681, 6.225, 18.37], [3.977, 2.688, 22.469], [5.45, 6.151, 20.959], [7.832, 9.322, 18.157], [9.475, 7.897, 20.13], [2.62, 9.955, 14.074], [0.252, 2.584, 18.916], [3.136, 7.145, 15.962], [8.523, 1.844, 17.873], [2.87, 7.713, 22.216], [3.026, 4.293, 17.455], [1.082, 4.364, 20.776], [5.344, 2.618, 20.929], [7.804, 0.951, 22.107], [0.413, 6.36, 20.759], [4.802, 2.788, 16.131], [0.111, 9.693, 18.525], [2.659, 2.679, 16.04], [2.63, 4.367, 22.079], [3.431, 9.668, 22.664], [8.871, 3.69, 20.332], [7.022, 7.04, 19.782], [0.012, 2.562, 21.036], [0.401, 1.046, 17.665], [6.05, 8.099, 21.761], [6.899, 5.938, 22.456], [3.836, 4.271, 20.433], [6.365, 4.336, 20.552], [5.488, 5.337, 15.8], [8.764, 9.472, 22.069], [1.176, 8.308, 21.306], [7.496, 5.202, 15.996], [8.421, 6.908, 16.685], [9.399, 2.53, 15.136], [9.115, 3.819, 18.352], [8.025, 7.572, 21.631], [9.706, 0.404, 15.99], [9.173, 2.621, 22.589], [5.415, 2.354, 18.749], [1.499, 2.697, 22.641], [1.601, 6.122, 22.52], [1.154, 0.705, 21.101], [4.304, 9.02, 14.324], [9.864, 7.501, 18.052], [0.672, 9.337, 14.373], [2.378, 1.173, 17.489], [10.262, 9.801, 20.508], [3.904, 7.741, 20.558], [5.397, 9.647, 18.952], [4.676, 6.965, 14.781], [6.188, 0.008, 22.847], [6.249, 8.044, 18.152], [5.883, 8.034, 16.139], [6.382, 0.692, 16.426], [2.121, 4.309, 14.934], [2.64, 6.278, 17.629], [6.987, 0.669, 18.358], [2.541, 9.557, 12.145], [7.936, 4.264, 21.954], [4.959, 8.122, 10.745], [6.467, 0.889, 20.542], [1.416, 6.965, 19.014], [6.331, 7.116, 13.455], [6.698, 2.703, 22.437], [9.329, 5.997, 21.967], [3.854, 0.891, 20.593], [4.055, 5.979, 22.478], [5.067, 4.18, 17.877], [2.73, 1.087, 22.24], [0.617, 7.058, 16.578], [9.318, 0.925, 13.602], [1.859, 7.092, 12.365], [9.769, 5.675, 18.87], [6.414, 9.629, 14.519], [9.968, 7.084, 14.79], [7.119, 4.45, 17.848], [3.822, 0.836, 18.698], [2.591, 1.463, 11.34], [0.621, 2.432, 16.147], [7.009, 1.943, 9.23], [9.304, 4.242, 16.337], [9.909, 5.633, 11.759], [8.402, 8.765, 12.341], [8.178, 1.238, 12.052]]}, "structure_after_r2SCAN": {"cell_angstrom": [10.5, 10.5, 28.0], "elements": "O O O Si O O O Si Si Si O O O O Si O O O O O O O O O O Si Si O O O Si Si O Si O O Si O O O Si Si Si O Si O O Si O O O O O O O O Si O Si O O Si Si O Si O Si Si O Si O O O Hf O O Hf O O Hf O O O Hf O O Hf Hf Hf O O Hf Hf O O O Hf Hf O O O O O O O Hf O Hf Hf Hf O O O O O O O Hf O O Hf O O Hf O Hf O O O Hf Hf O Hf O O O O O O O O Hf Hf O O Li O Eu Eu O Li O O Li O Li Li Li", "tags": "10011101101011011000001010011010111000100000101001110010001011000011011122122111111212222111221121222212211112121222111122112111111121211222212111111111111111", "positions_angstrom": [[5.49, 0.835, 14.195], [8.244, 7.063, 5.153], [1.873, 1.411, 6.972], [1.968, 2.885, 11.126], [8.488, 8.668, 14.406], [2.513, 6.559, 10.218], [1.326, 9.439, 7.241], [6.254, 4.874, 10.466], [9.693, 2.6, 9.61], [7.905, 9.722, 8.449], [7.179, 2.515, 15.346], [9.821, 8.393, 6.431], [7.231, 5.611, 9.389], [1.938, 3.782, 12.444], [4.308, 3.884, 6.362], [2.919, 3.796, 10.167], [10.185, 3.146, 13.768], [9.495, 9.501, 8.778], [7.973, 9.884, 5.238], [5.726, 4.216, 5.638], [7.394, 2.097, 5.506], [3.8, 10.243, 7.467], [8.096, 5.261, 14.225], [7.485, 3.846, 7.555], [5.712, 3.35, 10.002], [7.238, 3.66, 5.942], [0.405, 1.994, 6.722], [0.487, 2.688, 10.564], [8.635, 6.698, 12.258], [1.698, 5.361, 7.708], [5.83, 9.441, 10.933], [2.68, 9.256, 8.089], [4.855, 5.63, 10.408], [3.091, 10.466, 10.936], [8.51, 1.77, 10.276], [7.784, 0.582, 7.568], [1.443, 4.853, 6.178], [3.001, 4.612, 5.667], [0.555, 5.536, 13.501], [8.394, 4.509, 5.163], [8.338, 4.94, 8.413], [3.43, 1.327, 7.362], [1.965, 6.646, 8.648], [0.536, 7.417, 8.704], [5.843, 1.558, 15.57], [4.382, 4.26, 7.965], [9.341, 4.199, 9.425], [0.031, 8.687, 7.834], [7.431, 8.528, 7.41], [2.437, 9.813, 9.59], [4.715, 0.121, 10.796], [6.795, 9.58, 12.188], [0.649, 3.451, 6.085], [0.347, 5.81, 5.374], [6.852, 9.764, 9.65], [4.195, 2.248, 6.274], [9.213, 5.822, 5.69], [9.158, 5.789, 7.316], [7.354, 6.032, 12.976], [9.852, 1.128, 5.842], [6.864, 4.807, 11.944], [9.6, 9.84, 14.544], [8.248, 0.815, 6.014], [3.086, 7.684, 8.029], [8.273, 8.459, 5.995], [10.147, 2.132, 8.117], [3.968, 6.796, 11.097], [4.208, 3.391, 9.308], [3.798, 1.894, 8.834], [1.056, 4.014, 13.825], [3.576, 6.497, 12.628], [2.558, 0.933, 14.659], [9.077, 0.4, 20.601], [5.154, 9.237, 21.302], [4.607, 5.674, 18.391], [3.88, 2.094, 22.5], [5.353, 5.557, 20.989], [7.808, 8.729, 18.189], [9.369, 7.325, 20.197], [2.438, 9.644, 14.044], [0.092, 2.088, 18.961], [2.923, 6.513, 15.96], [8.379, 1.31, 17.935], [2.773, 7.12, 22.246], [2.889, 3.776, 17.632], [0.985, 3.77, 20.806], [5.247, 2.024, 20.959], [7.707, 0.357, 22.138], [0.316, 5.766, 20.789], [4.654, 2.392, 16.357], [-0.05, 9.207, 18.573], [2.507, 2.203, 16.196], [2.533, 3.773, 22.109], [3.334, 9.075, 22.694], [8.746, 3.092, 20.367], [6.915, 6.444, 19.816], [-0.085, 1.968, 21.066], [0.223, 0.549, 17.727], [5.952, 7.506, 21.791], [6.802, 5.345, 22.487], [3.739, 3.677, 20.464], [6.268, 3.743, 20.582], [5.432, 4.943, 15.213], [8.667, 8.878, 22.1], [1.079, 7.715, 21.336], [7.201, 4.651, 16.012], [7.92, 6.386, 16.949], [9.285, 2.13, 15.23], [8.925, 3.295, 18.399], [7.928, 6.979, 21.661], [9.599, 0.03, 16.003], [9.076, 2.027, 22.619], [5.285, 1.694, 18.868], [1.402, 2.103, 22.672], [1.504, 5.528, 22.55], [1.057, 0.111, 21.131], [4.044, 8.651, 14.384], [9.499, 6.991, 18.14], [0.505, 9.017, 14.293], [2.209, 0.642, 17.535], [10.164, 9.207, 20.538], [3.807, 7.147, 20.588], [5.391, 9.043, 18.967], [4.456, 6.597, 14.749], [6.091, -0.586, 22.877], [6.218, 7.412, 18.107], [5.595, 7.599, 16.187], [6.229, 0.245, 16.536], [2.021, 3.812, 15.056], [2.609, 5.763, 17.732], [6.896, 0.053, 18.435], [2.587, 9.517, 12.114], [7.839, 3.671, 21.985], [4.887, 8.111, 10.783], [6.37, 0.296, 20.573], [1.31, 6.307, 19.064], [6.196, 7.026, 13.447], [6.601, 2.11, 22.468], [9.232, 5.403, 21.997], [3.757, 0.298, 20.624], [3.958, 5.385, 22.508], [4.834, 3.549, 18.281], [2.632, 0.493, 22.27], [0.259, 6.796, 16.684], [9.178, 0.607, 13.624], [1.876, 5.781, 12.143], [9.575, 5.13, 18.91], [6.194, 9.263, 14.577], [9.783, 6.791, 14.806], [6.815, 3.869, 17.841], [3.689, 0.128, 18.712], [2.592, 1.44, 11.312], [0.456, 2.066, 16.304], [6.777, 1.687, 9.646], [9.088, 3.823, 16.379], [9.49, 4.919, 12.453], [8.255, 8.452, 12.421], [8.232, 0.888, 12.007]]}, "run_times": ["melt and quench of 2 cells with the learned potential PET-MAD, 64 runs (158 atoms): 2,385 to 8,023 s each on 4 vCPUs (AMD EPYC, Intel Xeon).", "r²SCAN relaxation in VASP, 128 runs (158 atoms): 841 to 3,343 s each on 16 vCPUs (AMD EPYC, Intel Xeon).", "HSE06 single point in VASP, 4 runs (158 atoms): 1,158 to 1,667 s each on 16 vCPUs (AMD EPYC, Intel Xeon)."]}